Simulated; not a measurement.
{"formula": "C11H8N2S", "space_group": "P2_1", "property": "refractive index and optical absorption", "method": {"name": "r²SCAN+rVV10 by independent particles, moved to HSE06's gap, without excitons, local fields, phonons or spin–orbit coupling", "program": "dft", "known_error": "In our tests on three crystals of molecules or rare-gas atoms the refractive index was 6 to 9% too high, partly because their relaxed cells are denser than the measured ones."}, "notes": ["Local fields, which are strong in a molecule or a molecular ion, would lower the index most along its bonds, and can halve the birefringence.", "The onsets rest on HSE06's gap, which is too narrow in such crystals, and leave out excitons, which lower a real edge and so take back much of that error, or reverse it. In our two tests, that gap lay 0.3 and 0.4 eV above the measured edge of absorption.", "The remaining notes are on the crystal's structure and ground state.", "In a crystal of molecules, the gap in r²SCAN+rVV10 was typically 35 to 45% narrower than by G₀W₀ in our tests."], "values": {"refractive_index_at_long_wavelengths": 1.9, "electronic_permittivity": 3.61, "refractive_index_at_589_nm": 1.98, "refractive_index_at_589_nm_by_polarisation": {"along b": 1.69, "at 9° from a": 2.04, "nearly perpendicular to the ab plane": 2.16}, "birefringence_at_long_wavelengths": 0.398, "birefringence_at_589_nm": 0.474, "abbe_number": 15, "onset_of_direct_absorption_at_1_per_μm_eV": 3.76, "onset_above_band_gap_eV": 0.06, "onset_of_direct_absorption_at_10_per_μm_eV": 3.83, "direct_absorption_at_589_nm_per_μm": 0, "efficiency_of_an_ideal_solar_cell_0.5_μm_thick_by_direct_absorption_percent": 0.4}, "structure": {"cell": {"a": 6.413, "b": 7.045, "c": 10.271, "beta": 105.92}, "sites": [["C", "2a", 0.0027, 0, 0.0021], ["C", "2a", 0.0059, 0.9775, 0.698], ["C", "2a", 0.0449, 0.9829, 0.1411], ["C", "2a", 0.1647, 0.9386, 0.9452], ["C", "2a", 0.2084, 0.4303, 0.3247], ["C", "2a", 0.2213, 0.6106, 0.5159], ["C", "2a", 0.2429, 0.9092, 0.2214], ["C", "2a", 0.338, 0.5083, 0.447], ["C", "2a", 0.366, 0.8678, 0.0239], ["C", "2a", 0.4052, 0.8531, 0.1648], ["C", "2a", 0.4827, 0.827, 0.928], ["H", "2a", 0.0774, 0.5273, 0.8102], ["H", "2a", 0.1481, 0.5583, 0.0596], ["H", "2a", 0.27, 0.343, 0.2571], ["H", "2a", 0.2659, 0.8949, 0.3293], ["H", "2a", 0.2786, 0.682, 0.6125], ["H", "2a", 0.3559, 0.2694, 0.0544], ["H", "2a", 0.4424, 0.298, 0.7724], ["H", "2a", 0.5116, 0.4882, 0.4823], ["N", "2a", 0.1729, 0.9345, 0.8131], ["N", "2a", 0.3676, 0.8664, 0.8034], ["S", "2a", 0.0491, 0.1177, 0.5697]], "relaxed_in": "r²SCAN+rVV10", "starting_structure": "a measured one from the Crystallography Open Database"}, "ground_state": {"method": "r²SCAN+rVV10", "program": "dft", "energy_above_hull_meV_per_atom": 269, "magnetic_order": "none"}, "notes_on_the_results": {"notes": ["Every transition is moved up by 0.71 eV, which makes the least direct gap 3.70 eV, as in HSE06. That is also its band gap.", "The transition across r²SCAN+rVV10's least direct gap, at Γ, is weak: its Kane energy 2|p|²/m is 0.08 eV, as a mean over polarisations. The first transition at that point whose mean Kane energy is 1 eV or more lies 0.11 eV higher.", "Some polarisation reaches 1 per μm at 3.72 eV, and at 3.99 eV all of them do, a spread of 0.28 eV. The first polarisation lies along b and the last at 37° from a, 90° apart.", "Up to 11 eV, the mean ε₂, smoothed by 0.1 eV, has 5 peaks, of which the lowest in energy and the most prominent are 3.5 at 4.1 eV, 4.8 at 5.1 eV, 2.8 at 6.6 eV and 2.1 at 7.8 eV.", "The remaining notes are on the crystal's structure and ground state.", "Its volume ends 5% smaller than in the measured structure from which it began. The calculation leaves out thermal and zero-point expansion."]}, "run_times": {"this_property": ["HSE06 single point with band energies (44 atoms, 24 k-points, bands at 4 k-points): 37 s on 16 vCPUs (AMD EPYC).", "r²SCAN+rVV10 single point with independent-particle optics (44 atoms, 36 k-points, 176 bands, k·p interpolation between the k-points): 24 s on 16 vCPUs (AMD EPYC).", "r²SCAN+rVV10 single point with independent-particle optics (44 atoms, 36 k-points, 1 k-point for the optics, 62 empty bands): 29 s on 16 vCPUs (AMD EPYC).", "Together these used 24 vCPU-minutes."]}}